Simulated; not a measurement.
{"material": "amorphous In₅₇Zn₄₃ oxide", "family": "amorphous oxide semiconductors", "design": {"base": "Zn", "second": "In", "second_percent": 57, "third": null, "third_percent": 0, "fourth": null, "fourth_percent": 0}, "nominal_atomic_percent": {"In": 24.95, "O": 56.24, "Zn": 18.82}, "method": "One cell of this glass, which learned potentials quenched from the melt and DFT then relaxed. One cell's values scatter about the glass's. Springs kept the hot anions from pairing. So fast a quench leaves more disorder than a real glass has, and the composition may really crystallise or unmix. VASP then calculated the cells in r²SCAN+rVV10 at one k-point, without spin. A learned potential proposes how the ions follow a strain or a field, and directions in which it slides are pinned. That can leave one cell's modulus a fifth too high. The moduli are Voigt's averages, an upper bound. Neighbours are counted within 1.32 times the cation's usual distance to its three nearest anions, and their means are over the cations. The mean bond length averages each kind of bond's median. The formation energy is from the elements' crystals and molecules, with no correction. The electrons' responses are plain r²SCAN's. The spectrum is of independent electrons on a finer mesh, with the empty bands raised by HSE06's shift. Tauc's line is fitted where α is 30,000 to 200,000 per cm, and no gap is given where it ends well below the cells' lowest transitions. The index is at 633 nm, from ε∞ in a finite field, with that spectrum's dispersion.", "check_against_measurements": {"summary": "Against measurements on dense films and bulk glasses of oxides and oxynitrides, this method's mean error, and its root-mean-square error in a change, were: density 1% low and 5% (45 cases); Young's modulus 18% low and 21% (29 cases); index 1% high and 3% (34 cases); dielectric constant κ 3% low and 37% (76 cases); Tauc gap 13% low and 23% (31 cases, and 1 with no value). Over amorphous materials of all sorts, they were 1% high and 2% for 50 bond lengths, and 1% high and 13% for 53 coordination numbers. No formation energy or thermal conductivity was compared.", "properties": {"density": {"bar": "met", "least_change_taken_as_resolved": "12%"}, "Young's modulus": {"bar": "missed, with an error in a change of 21% (23% among films), against a bar of 11% and 64% for predicting no change", "least_change_taken_as_resolved": "26%"}, "refractive index": {"bar": "missed, with an error in a change of 4.1% among films, against a bar of 3.5% and 19% for predicting no change", "least_change_taken_as_resolved": "7%"}, "dielectric constant κ": {"bar": "missed, with an error in a change of 37% (45% among films), against a bar of 15% and 90% for predicting no change", "least_change_taken_as_resolved": "57%"}, "mean bond length": {"bar": "missed, with an error in a change of 2.7% among films, against a bar of 2% and 22% for predicting no change", "least_change_taken_as_resolved": "4%"}, "mean coordination number": {"bar": "missed, with an error in a change of 13% (15% among films), against a bar of 10% and 69% for predicting no change", "least_change_taken_as_resolved": "17%"}}}, "atoms_in_the_cell": {"In": 24, "O": 55, "Zn": 19}, "density_g_per_cm3": 6.347, "youngs_modulus_gpa": 96.593, "mean_coordination": 4.884, "mean_bond_length_angstrom": 2.088, "formation_energy_ev_per_atom": -1.67, "bulk_modulus_gpa": 97.613, "shear_modulus_gpa": 36.175, "failures": [], "structure_from_the_learned_potential": {"cubic_cell_side_angstrom": 10.896, "positions_angstrom": {"In": [[7.029, 3.09, 4.445], [2.925, 10.566, 6.295], [1.168, 0.864, 3.664], [0.424, 9.26, 1.118], [2.704, 0.673, 0.601], [5.703, 9.785, 0.618], [10.593, 6.435, 10.14], [2.635, 8.889, 9.589], [4.039, 2.293, 3.659], [3.199, 5.708, 4.196], [7.618, 2.056, 10.072], [9.251, 3.988, 1.158], [3.744, 6.586, 0.589], [7.332, 6.296, 10.613], [10.785, 9.696, 7.283], [8.505, 9.778, 9.648], [4.814, 2.982, 6.71], [5.493, 7.682, 8.371], [2.567, 5.954, 7.736], [8.112, 8.808, 5.248], [5.197, 0.538, 8.742], [9.131, 6.804, 7.416], [2.118, 3.787, 0.882], [9.948, 3.705, 4.545]], "O": [[8.726, 2.947, 8.394], [0.878, 2.846, 4.242], [7.286, 0.356, 8.633], [1.21, 7.482, 0.233], [10.542, 5.53, 3.537], [3.482, 6.925, 9.406], [0.944, 10.363, 5.381], [6.496, 4.287, 6.211], [1.366, 10.392, 10.389], [2.624, 5.591, 2.186], [10.011, 0.261, 8.68], [0.809, 2.762, 7.296], [9.03, 10.405, 6.302], [1.899, 9.187, 7.625], [5.549, 3.499, 3.002], [3.451, 4.051, 8.027], [5.616, 1.685, 5.131], [10.13, 0.508, 3.004], [5.84, 2.688, 8.704], [5.314, 9.379, 2.713], [7.279, 0.334, 0.488], [2.629, 2.182, 2.085], [0.602, 5.658, 8.428], [6.83, 8.391, 10.109], [3.756, 8.691, 0.667], [3.557, 3.748, 5.099], [7.295, 3.956, 0.21], [10.883, 8.046, 2.794], [2.636, 7.957, 4.102], [4.537, 9.475, 8.789], [4.815, 9.727, 5.886], [3.167, 0.584, 4.362], [10.173, 7.953, 5.835], [8.816, 5.662, 9.132], [4.034, 4.433, 0.233], [6.119, 5.67, 8.956], [8.7, 2.229, 5.49], [9.823, 8.291, 8.753], [7.735, 7.28, 3.879], [4.602, 0.578, 10.793], [9.423, 9.649, 0.592], [5.065, 6.598, 4.238], [4.344, 6.777, 6.814], [0.305, 4.757, 0.701], [1.727, 2.243, 10.313], [9.639, 5.035, 6.272], [9.517, 2.025, 0.304], [9.047, 6.245, 0.94], [5.8, 6.385, 1.258], [8.511, 3.578, 3.045], [1.786, 5.611, 5.754], [3.602, 1.28, 7.527], [1.905, 10.331, 2.194], [7.523, 10.365, 3.98], [7.2, 7.522, 6.794]], "Zn": [[1.739, 3.519, 5.836], [6.121, 6.133, 5.796], [2.272, 2.493, 8.474], [9.025, 0.55, 4.555], [0.79, 6.303, 2.09], [8.898, 0.398, 1.56], [6.114, 7.526, 2.87], [7.394, 4.313, 8.047], [4.153, 8.066, 5.36], [0.029, 1.225, 10.024], [0.811, 8.714, 4.393], [4.831, 4.25, 9.409], [10.365, 4.012, 7.886], [9.215, 6.908, 2.799], [8.724, 1.229, 7.356], [5.704, 10.631, 4.444], [3.375, 9.129, 2.681], [5.758, 4.327, 1.366], [0.048, 6.253, 5.286]]}}, "structure_relaxed_by_dft": {"cubic_cell_side_angstrom": 10.847, "positions_angstrom": {"In": [[7.013, 3.037, 4.422], [2.958, 10.453, 6.283], [1.201, 0.859, 3.65], [0.36, 9.265, 1.12], [2.671, 0.678, 0.59], [5.683, 9.767, 0.637], [10.546, 6.424, 10.095], [2.587, 8.833, 9.572], [4.045, 2.23, 3.635], [3.174, 5.655, 4.179], [7.573, 2.062, 10.057], [9.221, 3.993, 1.164], [3.746, 6.559, 0.589], [7.294, 6.273, 10.543], [10.749, 9.656, 7.247], [8.473, 9.719, 9.578], [4.793, 2.97, 6.674], [5.454, 7.67, 8.304], [2.55, 5.957, 7.688], [8.051, 8.787, 5.223], [5.165, 0.538, 8.698], [9.084, 6.775, 7.37], [2.111, 3.782, 0.889], [9.917, 3.697, 4.541]], "O": [[8.69, 2.934, 8.389], [0.881, 2.821, 4.226], [7.25, 0.35, 8.625], [1.201, 7.504, 0.219], [10.496, 5.5, 3.506], [3.478, 6.886, 9.367], [0.956, 10.348, 5.384], [6.48, 4.257, 6.164], [1.319, 10.366, 10.327], [2.614, 5.578, 2.167], [9.973, 0.254, 8.634], [0.772, 2.706, 7.265], [8.973, 10.354, 6.284], [1.888, 9.057, 7.578], [5.56, 3.392, 2.954], [3.419, 4.036, 7.964], [5.608, 1.654, 5.143], [10.123, 0.466, 2.978], [5.808, 2.679, 8.658], [5.295, 9.339, 2.72], [7.167, 0.436, 0.584], [2.6, 2.167, 2.094], [0.613, 5.627, 8.401], [6.775, 8.371, 10.051], [3.747, 8.664, 0.668], [3.543, 3.697, 5.051], [7.273, 3.969, 0.205], [10.811, 8.029, 2.781], [2.609, 7.916, 4.094], [4.459, 9.447, 8.713], [4.871, 9.64, 5.884], [3.216, 0.486, 4.32], [10.129, 7.935, 5.793], [8.783, 5.632, 9.086], [4.023, 4.404, 0.235], [6.087, 5.659, 8.887], [8.685, 2.215, 5.48], [9.791, 8.243, 8.713], [7.688, 7.238, 3.888], [4.56, 0.58, 10.732], [9.292, 9.6, 0.607], [5.041, 6.525, 4.181], [4.322, 6.731, 6.757], [0.309, 4.763, 0.682], [1.714, 2.26, 10.271], [9.59, 5.022, 6.244], [9.477, 2.03, 0.329], [9.0, 6.245, 0.931], [5.787, 6.359, 1.242], [8.484, 3.555, 3.037], [1.77, 5.56, 5.727], [3.571, 1.263, 7.47], [1.882, 10.281, 2.173], [7.524, 10.339, 3.917], [7.159, 7.506, 6.767]], "Zn": [[1.738, 3.479, 5.835], [6.119, 6.1, 5.742], [2.257, 2.477, 8.436], [9.041, 0.54, 4.547], [0.793, 6.313, 2.077], [8.795, 0.405, 1.611], [6.092, 7.489, 2.84], [7.357, 4.287, 8.0], [4.173, 8.013, 5.29], [0.008, 1.258, 9.977], [0.791, 8.694, 4.383], [4.797, 4.25, 9.353], [10.316, 3.996, 7.877], [9.162, 6.886, 2.785], [8.696, 1.238, 7.328], [5.691, 10.586, 4.408], [3.349, 9.088, 2.675], [5.732, 4.297, 1.359], [0.058, 6.241, 5.252]]}}, "run_times": ["melt and quench on the learned potential PET-MAD-S 1.6 (with VASP's single points, to correct its pressure), 4 runs (96 to 103 atoms): 2,804 to 3,778 s each on 16 vCPUs (AMD EPYC).", "r²SCAN+rVV10 relaxation in VASP, 6 runs (96 to 103 atoms): 715 to 3,349 s each on 16 vCPUs (AMD EPYC, Intel Xeon).", "r²SCAN response to a field in VASP, 4 runs (96 to 103 atoms): 2,691 to 4,236 s each on 16 vCPUs (AMD EPYC).", "r²SCAN+rVV10 force constants in VASP, 4 runs (96 to 103 atoms): 1,379 to 2,543 s each on 16 vCPUs (AMD EPYC).", "r²SCAN+rVV10 elastic constants in VASP, 6 runs (96 to 103 atoms): 2,207 to 3,541 s each on 16 vCPUs (AMD EPYC, Intel Xeon).", "HSE06 levels in VASP, 4 runs (96 to 103 atoms): 249 to 496 s each on 16 vCPUs (AMD EPYC).", "r²SCAN optical spectrum in VASP, 4 runs (96 to 103 atoms): 1,490 to 2,583 s each on 16 vCPUs (AMD EPYC).", "melt and quench on the learned potential PET-MAD-S 1.6, 2 runs (98 atoms): 2,849 to 3,871 s each on 16 vCPUs (AMD EPYC)."]}